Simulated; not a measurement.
{"formula": "Ga27As26N", "space_group": "P1", "property": "point defect", "of": {"defect": "As on N's site"}, "method": {"name": "DD-RSH-CAM supercell at one k-point, with the atoms held where r²SCAN left them after a search in PBEsol, and corrected for its size", "program": "VASP 6.6.1, with our DFT code for the band gap and the permittivities, and pydefect 0.10.1 for the correction"}, "notes": ["But for a few atoms, the crystal's cell is nearly 27 copies of a smaller one. The smaller cell's bands and phonon branches are folded into this one's zone, so a gap may be direct, or a state or mode lie at Γ, only by that folding.", "An electron that might trap itself beside it wasn't sought. Only the nearest neighbours are listed, so longer bonds may be left out."], "values": {"host_band_gap_eV": 1.18, "stable_charges": [0], "transition_levels": []}, "structure": {"cell": {"a": 6.882, "b": 13.181, "c": 14.335, "alpha": 67.9, "beta": 85.42, "gamma": 85.01}, "sites": [["Ga", "1a", 0, 0, 0], ["Ga", "1a", 0.0177, 0.1609, 0.4059], ["Ga", "1a", 0.0405, 0.0774, 0.6989], ["Ga", "1a", 0.1148, 0.2237, 0.1156], ["Ga", "1a", 0.1475, 0.2975, 0.8168], ["Ga", "1a", 0.1812, 0.3713, 0.5194], ["Ga", "1a", 0.2198, 0.4449, 0.2231], ["Ga", "1a", 0.2599, 0.5225, 0.9256], ["Ga", "1a", 0.2938, 0.5942, 0.6295], ["Ga", "1a", 0.3386, 0.6636, 0.334], ["Ga", "1a", 0.3704, 0.7435, 0.0373], ["Ga", "1a", 0.4067, 0.8224, 0.7366], ["Ga", "1a", 0.4372, 0.8952, 0.4421], ["Ga", "1a", 0.482, 0.9686, 0.1477], ["Ga", "1a", 0.5194, 0.041, 0.8449], ["Ga", "1a", 0.573, 0.1292, 0.5289], ["Ga", "1a", 0.605, 0.1901, 0.2831], ["Ga", "1a", 0.6293, 0.2587, 0.9705], ["Ga", "1a", 0.6667, 0.3339, 0.6692], ["Ga", "1a", 0.7044, 0.3786, 0.3759], ["Ga", "1a", 0.7416, 0.4822, 0.0754], ["Ga", "1a", 0.7755, 0.5571, 0.7779], ["Ga", "1a", 0.8087, 0.6281, 0.4793], ["Ga", "1a", 0.8485, 0.6998, 0.1887], ["Ga", "1a", 0.8888, 0.7797, 0.8882], ["Ga", "1a", 0.9213, 0.8525, 0.5898], ["Ga", "1a", 0.9612, 0.9253, 0.2972], ["As", "1a", 0.0252, 0.804, 0.0298], ["As", "1a", 0.0615, 0.8817, 0.7291], ["As", "1a", 0.0897, 0.9627, 0.4333], ["As", "1a", 0.1371, 0.0294, 0.1391], ["As", "1a", 0.1745, 0.1032, 0.8408], ["As", "1a", 0.2103, 0.1797, 0.5378], ["As", "1a", 0.2466, 0.2488, 0.259], ["As", "1a", 0.2868, 0.3262, 0.9562], ["As", "1a", 0.3226, 0.3991, 0.6586], ["As", "1a", 0.368, 0.4664, 0.363], ["As", "1a", 0.3983, 0.5482, 0.066], ["As", "1a", 0.4342, 0.6257, 0.7666], ["As", "1a", 0.4671, 0.6983, 0.4716], ["As", "1a", 0.5096, 0.7718, 0.1768], ["As", "1a", 0.5456, 0.8452, 0.8783], ["As", "1a", 0.5833, 0.927, 0.577], ["As", "1a", 0.6216, 0.9983, 0.2883], ["As", "1a", 0.6572, 0.0671, 0.9875], ["As", "1a", 0.6947, 0.1435, 0.6832], ["As", "1a", 0.7669, 0.2855, 0.1136], ["As", "1a", 0.8032, 0.3612, 0.8104], ["As", "1a", 0.836, 0.4308, 0.5079], ["As", "1a", 0.8742, 0.5021, 0.2193], ["As", "1a", 0.9155, 0.5848, 0.917], ["As", "1a", 0.9494, 0.6567, 0.6188], ["As", "1a", 0.9932, 0.7295, 0.3248], ["N", "1a", 0.7264, 0.2146, 0.3984]], "relaxed_in": "r²SCAN", "starting_structure": "a calculated one from the Open Quantum Materials Database"}, "ground_state": {"method": "r²SCAN", "program": "our DFT code", "energy_above_hull_meV_per_atom": 28, "magnetic_order": "none"}, "notes_on_the_results": {"notes": ["Charges from +2 to −2 were calculated, in a supercell of 108 atoms whose images lie 13.8 Å apart. There, at one mean-value k-point, away from Γ, VASP relaxed 17 defect structures with PBEsol, and then, with r²SCAN, the best at each charge that the defect held. A relaxation stops, often at its first step in the second functional, once it is predicted to gain under 4 meV more in the first or 8 meV in the second, and that gain is counted. One that runs out of steps may have up to 50 meV left. The size correction (after Kumagai and Oba) uses a static permittivity of 14.1.", "VASP then ran DD-RSH-CAM on one of the defect's structures and on the perfect cell, with the atoms held. Those are the states that were stable in r²SCAN or might become so, and the hybrid hasn't tested any other charge. The valence-band top is the perfect cell's highest level, moved by r²SCAN's step from its k-point to the true top, and the gap of 1.2 eV is DD-RSH-CAM's by our DFT code. DD-RSH-CAM's share of exact exchange falls from 100% at short range to 8% at long range, which is the inverse of the crystal's electronic permittivity, and is half way between at 0.4 Å.", "The defect is neutral at every Fermi level, with no level found in the gap. No positive state was found to be stable in the gap. No negative state was found to be stable in the gap.", "Counting from the valence-band top, the study from r²SCAN's energies, in HSE06's gap of 1.1 eV, has no level in the gap.", "At a charge of 0, it has 4 Ga at 2.43 Å, where N had 4 Ga at 2.05 Å.", "The remaining notes are on the crystal's structure and ground state.", "At its size, the gap in r²SCAN is typically 20 to 40% too narrow, by our tests, and can be under half the real one."], "on_the_method": {"known_error": "This sort of defect wasn't checked systematically, but donors' levels deeper than 0.1 eV were 0.4 eV from measured ones on average, and anion vacancies' 0.2 eV."}}, "run_times": {"this_property": ["Our DFT code, r²SCAN DFPT permittivity and Born charges with their ground state (54 atoms, 36 k-points, further k-points of its own for the field's response): 23 min on 16 vCPUs (AMD EPYC).", "Our DFT code, RPA@r²SCAN dielectric matrix at one q-point with its ground state (54 atoms, 2 k-points, 5,000 empty bands, 100 eV screening cutoff): 19 min on 16 vCPUs (AMD EPYC).", "Our DFT code, DD-RSH-CAM single point (54 atoms, 4 k-points): 9.9 min on 32 vCPUs (Intel Xeon).", "Our DFT code, r²SCAN single point (54 atoms, 12 k-points): 3.2 min on 4 vCPUs (Intel Xeon Platinum 8375C).", "Our DFT code, HSE06 single point (54 atoms, 4 k-points): 11 min on 32 vCPUs (AMD EPYC).", "Our DFT code, r²SCAN single point with band energies (54 atoms, 20 k-points, bands at 4 k-points): 61 s on 16 vCPUs (AMD EPYC).", "Our DFT code, r²SCAN DFPT Γ-point phonons, permittivity and Born charges with their ground state (54 atoms, 36 k-points, further k-points of its own for the field's response): 2.4 h on 16 vCPUs (AMD EPYC).", "pydefect, finite-size charge corrections, 15 runs: 2 to 3 s each on 4 vCPUs, summing to 32 s.", "Its runs, timed or not, include those on the perfect crystal, and the semilocal search for the defect's structures."]}}